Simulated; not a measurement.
{"property": "binding energies and charge levels of a defect pair", "host": "β-Ga₂O₃", "formula": "Ga2O3", "space_group": "C2/m", "defect": "N on a site of O next to Zr on a site of Ga", "symbol": "N_O–Zr_Ga", "method": "The defects' values and the gaps are calculated by DFT, and not measured. The main ones are the hybrid HSE06's, with PBE0's and r²SCAN's beside them where those were obtained. The program is the DFT code, a plane-wave PAW code, at 420 eV, with one mean-value k-point in each supercell. In every functional the cell is held at r²SCAN's lattice, and the host's sites and the distances between them are r²SCAN's. At each charge r²SCAN relaxed many starts in the small cell (sites, bonds made or broken, spins and random moves), and the best of those in the main cell. HSE06 then relaxed the best few at the charges that might be stable, with further starts where a carrier might settle on one atom. PBE0, whose gap is wider, relaxed HSE06's lowest states again. Charged cells have Kumagai and Oba's correction (Phys. Rev. B 89, 195205), by our own code, with the static permittivity. Band edges are the perfect crystal's in the same functional, a hybrid's from a coarse mesh plus r²SCAN's change to a fine one, and they aren't shifted to the measured gap. As a check of the size, r²SCAN's lowest structures were relaxed again in the large cell. There is no spin–orbit coupling, dispersion term or vibrational energy. Each run's spin is collinear and fixed. Open shells with no net spin were tried only on dangling bonds in a covalent crystal, or where some moments had turned over by themselves. Holes on separate anions were mostly tried only with parallel spins, so their net spin is undecided.", "known_error": "Against 60 measured levels of pairs, most of them in Si and none a deep one in an oxide, this method's HSE06 missed by 0.09 eV on average and by at most 0.42, so close levels or spins may be in the wrong order, and 14 of the 60 came out metastable or at or beyond a band's edge. Against 18 measured binding energies HSE06 missed by 0.21 eV on average and by at most 0.74, nearly always binding too strongly. Other functionals' values weren't checked against measurements. Levels in wide-gap oxides and nitrides are probably less sure, since they move with the share of exact exchange. The large cell moved about 95% of r²SCAN's levels and bindings by 0.09 eV or less, though it tends to move a layered host's further. Searching 61 defects again, with three times the random moves, found a lower state in HSE06 for 5 of them, by 0.2 to 0.5 eV, and at 7 of 183 stable charges.", "definitions": "The two parts are nearest neighbours of their kinds of site, and an interstitial lies beside its partner or on an atom beside it. A binding energy is the separate parts' energy less the pair's, so it's positive where they attract. At a fixed charge the parts share it in the cheapest way that their counted states allow, which may leave a hole (h⁺) or an electron (e⁻) to the crystal. At a given Fermi level each has its own stable charge, and electrons come and go at that level. A neutral defect is the lowest of its neutral state and its charged ones with their carriers given to the crystal, at the band's edge or self-trapped. Each charge has the lowest sites, shape and spin that were found for it, so a level may join states on unlike sites. Levels are thermodynamic. Stable charges, structures and unlabelled values are HSE06's. A level at or just beyond an edge is of a localised state, and may lie inside the real gap, above all where HSE06's is too narrow. Another functional's values are for the same charges, from its own valence band, and may lie outside its own gap. They're left out where no such state was obtained in it, or its lowest isn't counted. A state isn't counted if a carrier has over 30% of its weight spread on the far half of the atoms, so shallow, hydrogen-like levels are missing, and such a donor or acceptor shows as charged across the gap. Nor is one in which the host breaks down at an extreme charge, by joining its anions with more holes than the parts bring or by further atoms leaving their sites, though most that have a milder charge's shape do count, as do most pairs with v_O at +2. Such states weren't searched in full. A state's energy is its cell's less the perfect cell's, with its electrons exchanged at the valence band's top and no reservoir for its atoms. Its nearest atoms are in Å from its middle. An atom's moment is the spin in its share of the cell, which can be a neighbour's dangling bond's. A small v is a vacancy.", "notes_with_values_in_HSE06_unless_they_name_another_method": ["Some of these results are doubtful; see the notes after them."], "band_gap_eV": {"HSE06": 4.18, "PBE0": 4.9, "r2SCAN": 3.03}, "binding_energies": {"at_fixed_charge": [{"reaction": "N_O(+4) + Zr_Ga(+1) → N_O–Zr_Ga(+5)", "doubt": "Undecided, since in HSE06 it would move by +0.9 eV with the rearranged states that aren't counted.", "binding_eV": {"HSE06": -2.37, "PBE0": -2.38, "r2SCAN": -2.32, "r2SCAN_in_the_large_cell": -2.24}}, {"reaction": "N_O(+1) + Zr_Ga(+1) → N_O–Zr_Ga(+2)", "binding_eV": {"HSE06": -0.61, "PBE0": -0.61, "r2SCAN": -0.57, "r2SCAN_in_the_large_cell": -0.58}}, {"reaction": "N_O(0) + Zr_Ga(+1) → N_O–Zr_Ga(+1)", "binding_eV": {"HSE06": -0.38, "PBE0": -0.39, "r2SCAN": -0.36, "r2SCAN_in_the_large_cell": -0.36}}, {"reaction": "N_O(-1) + Zr_Ga(+1) → N_O–Zr_Ga(0)", "binding_eV": {"HSE06": 0.4, "PBE0": 0.4, "r2SCAN": 0.4, "r2SCAN_in_the_large_cell": 0.4}}], "by_fermi_level_in_HSE06": [{"fermi_level": "the host's own trapped hole's", "reaction": "N_O(+4) + Zr_Ga(+1) → N_O–Zr_Ga(+5)", "binding_eV": {"HSE06": -2.37}}, {"fermi_level": "mid-gap", "reaction": "N_O(0) + Zr_Ga(+1) + e⁻ → N_O–Zr_Ga(0)", "binding_eV": {"HSE06": 0.02}}, {"fermi_level": "the conduction band's bottom", "reaction": "N_O(-1) + Zr_Ga(+1) → N_O–Zr_Ga(0)", "binding_eV": {"HSE06": 0.4}}], "between_neutral_defects_in_HSE06": {"binding_eV": {"HSE06": 2.11}, "with_their_carriers_in_the_crystal": ["Zr_Ga(+1)"]}, "further_apart_in_r2SCAN": {"charge": 0, "about": "Some pairings beyond nearest neighbours, on the nearest pair's kinds of site, each relaxed once at its spin, with no search. A negative energy means that it's bound more strongly.", "pairings": [{"sites_apart_Å": 3.64, "energy_above_the_nearest_pair_eV": {"r2SCAN": -0.01}}]}}, "stable_charges_in_HSE06": [5, 2, 1, 0], "charge_transition_levels": [{"transition": "(+5/+2)", "above_valence_band_eV": {"HSE06": 0.47, "PBE0": 0.85, "r2SCAN": -0.48, "r2SCAN_in_the_large_cell": -0.45}, "below_conduction_band_in_HSE06_eV": 3.72}, {"transition": "(+2/+1)", "above_valence_band_eV": {"HSE06": 1.39, "PBE0": 1.77, "r2SCAN": 0.34, "r2SCAN_in_the_large_cell": 0.35}, "below_conduction_band_in_HSE06_eV": 2.8}, {"transition": "(+1/0)", "above_valence_band_eV": {"HSE06": 1.69, "PBE0": 2.08, "r2SCAN": 0.96, "r2SCAN_in_the_large_cell": 0.96}, "below_conduction_band_in_HSE06_eV": 2.5}], "levels_of_metastable_charges_between": [{"transition": "(+5/+4)", "above_valence_band_eV": {"HSE06": 0.74, "r2SCAN": -0.19}, "below_conduction_band_in_HSE06_eV": 3.44}, {"transition": "(+4/+3)", "above_valence_band_eV": {"HSE06": 0.91, "r2SCAN": -0.12}, "below_conduction_band_in_HSE06_eV": 3.28}], "parts_alone": {"N_O": {"stable_charges_in_HSE06": [4, 2, 1, 0, -1], "charge_transition_levels": [{"transition": "(+4/+2)", "above_valence_band_eV": {"HSE06": 0.97, "PBE0": 1.35, "r2SCAN": 0.0, "r2SCAN_in_the_large_cell": 0.0}, "below_conduction_band_in_HSE06_eV": 3.21}, {"transition": "(+2/+1)", "above_valence_band_eV": {"HSE06": 1.22, "PBE0": 1.61, "r2SCAN": 0.31, "r2SCAN_in_the_large_cell": 0.31}, "below_conduction_band_in_HSE06_eV": 2.96}, {"transition": "(+1/0)", "above_valence_band_eV": {"HSE06": 1.61, "PBE0": 1.99, "r2SCAN": 0.55, "r2SCAN_in_the_large_cell": 0.57}, "below_conduction_band_in_HSE06_eV": 2.58}, {"transition": "(0/-1)", "above_valence_band_eV": {"HSE06": 2.48, "PBE0": 2.87, "r2SCAN": 1.72, "r2SCAN_in_the_large_cell": 1.73}, "below_conduction_band_in_HSE06_eV": 1.71}], "levels_of_metastable_charges_between": [{"transition": "(+4/+3)", "above_valence_band_eV": {"HSE06": 1.07, "PBE0": 1.46, "r2SCAN": 0.09, "r2SCAN_in_the_large_cell": 0.08}, "below_conduction_band_in_HSE06_eV": 3.11}, {"transition": "(+3/+2)", "above_valence_band_eV": {"HSE06": 0.87, "PBE0": 1.25, "r2SCAN": -0.08, "r2SCAN_in_the_large_cell": -0.08}, "below_conduction_band_in_HSE06_eV": 3.31}]}, "Zr_Ga": {"stable_charges_in_HSE06": [1], "charge_transition_levels": []}}, "states": [{"method": "HSE06", "charge": 5, "stable_for_fermi_levels_eV": [0.0, 0.47], "net_spin_μB": 1, "structure": "One N lies between the sites, with 2 O at 1.34 to 1.37 Å and 1 Zr at 2.80 Å. One Zr lies on a 6-fold site of Ga, with 5 O at 1.93 to 2.24 Å and 1 N at 2.80 Å. A 4-fold site of O is empty, 1.82 Å from the N and 2.29 Å from the Zr. Those two atoms are 2.80 Å apart. Of the host's other atoms, these have drawn together: Ga–Ga from 3.62 to 2.86 Å, Ga–O from 3.30 to 2.12 Å, Ga–Ga from 3.62 to 2.82 Å and Ga–O from 3.30 to 2.09 Å. Of the host's other atoms, these have drawn apart: Ga–O from 1.87 to 2.71 Å and O–Ga from 2.08 to 3.05 Å. Its largest moments, in μB, are 0.66 on N, 0.16 on O and 0.11 on O.", "energy_eV": {"HSE06": -226.667}, "of_which_Kumagai_Oba_correction_eV": 3.862, "nearest_atoms": ["N -0.11 -0.40 -1.31", "Zr -0.06 -0.59 1.48", "O 0.01 -1.51 -0.57", "O -1.31 -0.53 -1.96", "O -0.33 -2.22 2.48", "O -0.29 1.13 2.41", "O 1.94 -0.53 1.53", "O -1.96 -0.35 0.55", "Ga -2.07 1.15 -0.73", "Ga -0.02 2.77 1.40", "Ga -1.89 -2.24 -0.87", "O -1.85 2.49 0.64", "O 2.53 -0.54 -1.03", "Ga 2.32 0.98 -1.98", "Ga 2.29 -2.08 -1.94"], "next_state_found": {"method": "HSE06", "higher_by_eV": {"HSE06": 0.54}, "net_spin_μB": 1, "structure": "One N lies between the sites, with 2 O at 1.31 to 1.39 Å and 1 Zr at 2.58 Å. One Zr lies on a 6-fold site of Ga, with 5 O at 1.98 to 2.17 Å and 1 N at 2.58 Å. A 3-fold site of O is empty, 1.19 Å from the N and 1.99 Å from the Zr. Those two atoms are 2.58 Å apart. Of the host's other atoms, these have drawn together: Ga–O from 3.29 to 1.97 Å and Ga–O from 3.29 to 2.14 Å. Of the host's other atoms, these have drawn apart: Ga–O from 2.01 to 2.97 Å and O–Ga from 2.08 to 3.02 Å. Its largest moments, in μB, are 0.66 on N and 0.21 on O."}}, {"method": "HSE06", "charge": 4, "stable_for_fermi_levels_eV": null, "net_spin_μB": 0, "structure": "One N lies between the sites, with 2 O at 1.43 to 1.44 Å, 1 Ga at 2.08 Å and 1 Zr at 2.43 Å. One Zr lies on a 6-fold site of Ga, with 5 O at 1.96 to 2.24 Å and 1 N at 2.43 Å. A 4-fold site of O is empty, 1.46 Å from the N and 2.22 Å from the Zr. Those two atoms are 2.43 Å apart. Of the host's other atoms, these have drawn apart: O–Ga from 2.08 to 3.02 Å.", "energy_eV": {"HSE06": -225.925}, "of_which_Kumagai_Oba_correction_eV": 2.683}, {"method": "HSE06", "charge": 3, "stable_for_fermi_levels_eV": null, "net_spin_μB": 1, "structure": "One N lies 0.97 Å from a 4-fold site of O, with 1 O at 1.37 Å, 1 Ga at 1.97 Å and 1 Zr at 2.19 Å. One Zr lies 0.37 Å from a 6-fold site of Ga, with 5 O at 1.96 to 2.24 Å and 1 N at 2.19 Å. Those two atoms are 2.19 Å apart. Of the host's other atoms, these have drawn apart: O–Ga from 2.08 to 3.16 Å. Its largest moments, in μB, are 0.70 on N and 0.17 on O.", "energy_eV": {"HSE06": -225.019}, "of_which_Kumagai_Oba_correction_eV": 1.58}, {"method": "HSE06", "charge": 2, "stable_for_fermi_levels_eV": [0.47, 1.39], "net_spin_μB": 0, "structure": "One N lies 0.64 Å from a 3-fold site of O, with 1 O at 1.50 Å, 2 Ga at 1.97 to 1.98 Å and 1 Zr at 2.20 Å. One Zr lies on a 6-fold site of Ga, with 5 O at 2.00 to 2.21 Å and 1 N at 2.20 Å. Those two atoms are 2.20 Å apart.", "energy_eV": {"HSE06": -225.269}, "of_which_Kumagai_Oba_correction_eV": 0.791, "nearest_atoms": ["N -1.08 0.00 0.21", "Zr 1.08 0.00 -0.21", "O -1.37 0.00 1.68", "Ga -1.99 1.55 -0.61", "Ga -1.99 -1.55 -0.62", "O 1.29 1.64 -1.32", "O 1.29 -1.65 -1.32", "O 2.96 -0.01 0.58", "O 0.88 -1.57 1.33", "O 0.88 1.56 1.34"], "next_state_found": {"method": "HSE06", "higher_by_eV": {"HSE06": 1.46}, "net_spin_μB": 2, "structure": "One N lies on a 3-fold site of O, with 2 Ga at 1.88 Å and 1 Zr at 2.13 Å. One Zr lies on a 6-fold site of Ga, with 5 O at 2.00 to 2.20 Å and 1 N at 2.13 Å. Those two atoms are 2.13 Å apart. Its largest moments, in μB, are 0.88 on O and 0.85 on N."}}, {"method": "HSE06", "charge": 1, "stable_for_fermi_levels_eV": [1.39, 1.69], "net_spin_μB": 1, "structure": "One N lies on a 3-fold site of O, with 2 Ga at 1.88 Å and 1 Zr at 2.12 Å. One Zr lies on a 6-fold site of Ga, with 5 O at 2.01 to 2.20 Å and 1 N at 2.12 Å. Those two atoms are 2.12 Å apart. Its largest moments, in μB, are 0.85 on N.", "energy_eV": {"HSE06": -223.882}, "of_which_Kumagai_Oba_correction_eV": 0.249, "nearest_atoms": ["N -1.06 0.00 -0.09", "Zr 1.06 0.00 0.09", "Ga -2.03 1.58 -0.41", "Ga -2.03 -1.58 -0.42", "O 1.33 -1.64 -1.03", "O 1.32 1.64 -1.03", "O 2.97 0.00 0.91", "O 0.82 -1.55 1.63", "O 0.82 1.55 1.63", "O -1.50 0.01 2.51"]}, {"method": "HSE06", "charge": 0, "stable_for_fermi_levels_eV": [1.69, 4.18], "net_spin_μB": 0, "structure": "One N lies on a 4-fold site of O, with 3 Ga at 1.86 to 2.00 Å and 1 Zr at 2.10 Å. One Zr lies on a 6-fold site of Ga, with 5 O at 2.01 to 2.22 Å and 1 N at 2.10 Å. Those two atoms are 2.10 Å apart.", "energy_eV": {"HSE06": -222.194}, "of_which_Kumagai_Oba_correction_eV": 0, "nearest_atoms": ["N 0.07 0.75 -0.73", "Zr -0.07 -0.75 0.73", "Ga 1.42 0.71 -2.01", "Ga -1.73 0.75 -1.49", "Ga -0.04 2.25 0.58", "O -0.46 0.79 1.97", "O 1.96 -0.83 1.06", "O -0.40 -2.46 1.90", "O -2.05 -0.92 0.03", "O 0.10 -2.40 -0.75", "O -1.98 2.29 -0.01"], "next_state_found": {"method": "HSE06", "higher_by_eV": {"HSE06": 0.05}, "net_spin_μB": 0, "structure": "One N lies on a 4-fold site of O, with 3 Ga at 1.86 to 1.99 Å and 1 Zr at 2.07 Å. One Zr lies on a 6-fold site of Ga, with 5 O at 2.03 to 2.19 Å and 1 N at 2.07 Å. Those two atoms are 2.07 Å apart."}}], "search": {"charges_tried": [-2, -1, 0, 1, 2, 3, 4, 5, 6], "r2SCAN_relaxations_in_the_small_cell": 523, "r2SCAN_relaxations_in_the_main_cell": 59, "HSE06_relaxations": 23}, "host_crystal": {"lattice": "relaxed in r²SCAN", "primitive_cell_Å": ["0.0000 3.0389 0.0000", "-1.3883 0.0000 5.6397", "6.1273 -1.5195 0.0024"], "atoms_Å": ["Ga 0.7000 0.0000 1.6630", "Ga 4.0390 1.5195 3.9792", "Ga 3.9246 0.0000 1.0480", "Ga 0.8144 1.5195 4.5941", "O 1.1667 0.0000 3.4363", "O 3.5723 1.5195 2.2059", "O 2.0360 0.0000 0.3591", "O 2.7030 1.5195 5.2830", "O 5.0319 0.0000 4.2674", "O -0.2929 1.5195 1.3748"], "static_permittivity_in_r2SCAN_xx_yy_zz": [10.2, 10.4, 12.2], "supercells": {"small": {"atoms": 80, "nearest_image_Å": 9.5}, "main": {"atoms": 170, "nearest_image_Å": 12.6, "matrix": [[-2, -2, -1], [-4, 1, 0], [1, -1, -2]], "k_point": [0.23, -0.188, -0.083]}, "large": {"atoms": 340, "nearest_image_Å": 16.3}}}, "notes_on_the_results": {"notes_with_values_in_HSE06_unless_they_name_another_method": ["N_O–Zr_Ga(+5) has a charge correction of 3.9 eV, so its energy is less sure.", "N_O–Zr_Ga(+5) fits a point charge poorly, so its correction may be off by 0.2 eV, by a rough estimate.", "N_O–Zr_Ga(+5) has a state in which atoms of the host have joined or left their sites, which isn't counted, whether the host or a guest holds the further holes. It would lie under the less positive charges for a Fermi level below 0.77 eV. The state that is given lies 0.92 eV above it.", "N_O–Zr_Ga(+6) has a state in which atoms of the host have joined or left their sites, which isn't counted, whether the host or a guest holds the further holes. It would lie under the less positive charges for a Fermi level below 0.63 eV.", "N_O(+5) has a state in which atoms of the host have joined or left their sites, which isn't counted, whether the host or a guest holds the further holes. It would lie under the less positive charges for a Fermi level below 1.03 eV.", "In HSE06 the host traps a hole by itself, 0.24 eV from the band's edge, so a further one that a defect holds no more than 0.05 eV deeper isn't counted."]}, "run_times": ["search of many r²SCAN relaxations, four at a time, in the small cell, 12 runs (80 atoms): 589 to 1,580 s each on 16 vCPUs (AMD EPYC).", "r²SCAN relaxation, in the main cell, 61 runs: 52 to 491 s each on 8 vCPUs (AMD EPYC, Intel Xeon).", "HSE06 band edges, in the primitive cell (10 atoms): 16 s on 32 vCPUs (AMD EPYC).", "r²SCAN band edges, in the primitive cell, 2 runs (10 atoms): 4 to 44 s each on 32 vCPUs (AMD EPYC).", "HSE06 relaxation, in the main cell, 24 runs: 7 to 19 s each on one H100.", "r²SCAN relaxation, in the large cell: 58 s on 32 vCPUs (AMD EPYC).", "r²SCAN relaxation, in the large cell, 4 runs: 6 to 11 s each on one H100.", "PBE0 relaxation, in the main cell, 5 runs: 6 to 12 s each on one H100.", "PBE0 band edges, in the primitive cell (10 atoms): 13 s on 32 vCPUs (AMD EPYC)."]}